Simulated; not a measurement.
{"formula": "Sr2Ru3O10", "space_group": "P-1", "property": "orbital make-up of the electronic states", "method": {"name": "r²SCAN, with Löwdin's projections of the states", "program": "our DFT code", "known_error": "In our tests on 61 crystals, our DFT code and VASP agreed within 0.05 eV on a centre and 1 point on a share nine times in ten, but another choice of orbitals often changes a share by 10 to 60% of itself, and typically moves a centre by 0.1 eV, or by 0.3 for an early metal's d and 0.7 for a metal's p."}, "notes": ["Our DFT code projects the states on free atoms' orbitals, made orthogonal by Löwdin's method, and our own script averages over energy, so counts and shares are approximate.", "A shell's centre is the mean energy of the middle 80% of its filled states, over all its element's atoms, and its marks are the means around their 10% and 90% points. Its count includes its share of the bonds, so a formally empty shell has one too.", "What a shell has below the lowest energy that is counted, as in the 2s bands of N, O and F, is left out, so its count can be short.", "Energies are from the valence-band top, and states are counted down to −12 eV. A shell may have gaps between its marks, so its centre is a mean and needn't be a level. Weight in a distant band can pull a mark far out, and the centre too.", "The shares of the highest filled and the lowest empty state are means over any states that are degenerate with them. Those within 0.3 eV can differ, since a flatter band nearby can outweigh that state.", "The rest of the states lies in shells that aren't named, such as most elements' outer s, or in no orbital, as between the atoms. Most metals' empty p shells aren't projected on, so their neighbours' counts and shares take in part of that weight.", "The empty d shell of Sr is projected on for the shares, and not for the counts.", "The d shell of Sr is wide enough to take in part of the neighbours' states, so its weight in the filled states can be too high.", "The remaining notes are on the crystal's structure and ground state.", "r²SCAN can choose the wrong magnetic order, or give one to a crystal that really has none."], "caution": "The crystal's structure or ground state is in some doubt; see the notes after the results.", "values": {"filled_shells": {"Ru 4d": {"electrons_per_atom": 5.5, "centre_eV": -4.89, "lower_mark_eV": -7.3, "upper_mark_eV": -0.8}, "O 2p": {"electrons_per_atom": 4.9, "centre_eV": -3.63, "lower_mark_eV": -6.7, "upper_mark_eV": -1.3}}, "shares_within_0.3_eV_of_the_valence_band_top_percent": {"O 2p": 55, "Ru 4d": 40, "Sr 4d": 2, "the rest": 2}, "shares_within_0.3_eV_of_the_conduction_band_bottom_percent": {"Ru 4d": 65, "O 2p": 31, "Sr 4d": 1, "the rest": 2}, "shares_of_the_highest_filled_state_percent": {"O 2p": 57, "Ru 4d": 39, "Sr 4d": 2, "the rest": 2}, "shares_of_the_lowest_empty_state_percent": {"Ru 4d": 75, "O 2p": 22, "the rest": 2}}, "structure": {"cell": {"a": 5.69, "b": 7.698, "c": 9.467, "alpha": 69.17, "beta": 73.08, "gamma": 89.65}, "sites": [["Sr", "2i", 0.1117, 0.7286, 0.2799], ["Sr", "2i", 0.2124, 0.3031, 0.0789], ["Ru", "2i", 0.2641, 0.0022, 0.4993], ["Ru", "2i", 0.3165, 0.9743, 0.8676], ["Ru", "2i", 0.4098, 0.5181, 0.6687], ["O", "1a", 0, 0, 0], ["O", "1d", 0.5, 0, 0], ["O", "2i", 0.0139, 0.1659, 0.4668], ["O", "2i", 0.1217, 0.5369, 0.7961], ["O", "2i", 0.1485, 0.9702, 0.721], ["O", "2i", 0.2798, 0.721, 0.9685], ["O", "2i", 0.2841, 0.5067, 0.5036], ["O", "2i", 0.36, 0.0271, 0.2772], ["O", "2i", 0.3601, 0.2571, 0.7726], ["O", "2i", 0.3705, 0.4599, 0.2363], ["O", "2i", 0.4774, 0.8, 0.5481]], "relaxed_in": "r²SCAN", "starting_structure": "a calculated one from the Alexandria database"}, "ground_state": {"method": "r²SCAN", "program": "our DFT code", "energy_above_hull_meV_per_atom": 47, "magnetic_order": "antiferromagnetic"}, "notes_on_the_results": {"notes": ["The remaining notes are on the crystal's structure and ground state.", "The crystal's relaxation began in space group C2/m with 30 atoms in the primitive cell, and didn't keep that symmetry.", "Without a U, the gap in r²SCAN of a compound with moments on an open d shell can be several times too narrow.", "The ground state leaves out spin–orbit coupling, which is strong on Ru, and can change or remove the moments, and with them the order and any gap."]}, "run_times": {"this_property": ["Our DFT code, r²SCAN single point with density of states, 2 runs (30 atoms, 96 k-points, 560-point k-mesh for the density of states, spin-polarised): 17 to 19 min each on 16 vCPUs (AMD EPYC).", "Of these, the runs added for the analysis of the shells (methods run: r²SCAN) used 4.6 vCPU-hours.", "Of these, the runs added for the analysis of the band edges (methods run: r²SCAN) used 5.2 vCPU-hours.", "A calculation may also rest on runs that weren't added for it."]}}